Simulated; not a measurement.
{"material": "amorphous SiO₂/largely crystalline HfO₂ with an oxide layer of 75% Tb and 25% Y", "family": "dipole layers between amorphous silica and largely crystalline hafnia", "design": {"dopant": "Tb", "codopant": "Y", "share": 25}, "added_cations_1e14_per_cm2": {"Tb": 5.44, "Y": 1.81}, "method": "Learned potentials made this structure. NEP89 quenched the two films, and PET-MAD relaxed them, and then, with every mass set to 25 u, melted the middle of the stack at 5000 K, held it at 3200 K for 4.5 ps, cooled it to 1400 K in 9 ps and then to 100 K, and relaxed it. r²SCAN in our DFT code at 500 eV (PAW, Γ point, dipole correction) then relaxed it for up to 12 steps, towards 0.12 eV/Å. Atoms tagged 0 stayed where the potentials put them, and those tagged 2 moved as one body. The undoped stacks' and crystalline oxides' values were calculated beforehand in our DFT code, with the same PAW files. A threshold shift is the vacuum step of a blank, which is the same stack with a layer of HfO₂, less this stack's. The learned potential is poor for open 4f shells, so it melted Y in place of Tb, and only the DFT relaxation tells the two apart. There Tb is trivalent, with its 4f electrons held in the core, so their levels are left out of the gap.", "check_against_measurements": "This method missed its check: for six elements, differences between mean shifts were 0.32 V off, where 0.25 was allowed and predicting no change gives 0.44. That supports a large change's direction, and not its size. The other quantities are unchecked. No measured shift was compared for Tb. Measured with Y alone, in other stacks: −0.14 V for 0.1 nm of its oxide, and −0.22 V for 0.7 nm (Zheng et al., IEEE Transactions on Electron Devices, 2022).", "limits": "There is no silicon channel, gate metal or fixed charge, and the layer was put at the interface by hand. The potentials have no explicit long-range electrostatics. PET-MAD's energies favour large dipoles more than r²SCAN's do, so it probably exaggerates differences between layers. The slab's free faces can set its gap. The melt's height is fixed by an assumed volume for each oxide, which the added thickness mostly repeats.", "note": "This is one small glass. Its step scatters from glass to glass by 0.6 to 1.2 V, depending on the layer, so only the mean of many is a prediction. A state's shares are as our DFT code divides it among the atoms, and another division would give other shares.", "caution": "Some of these results are doubtful; see the notes after them.", "zero_of_the_shifts": "The blank only adds HfO₂ to HfO₂, which should shift nothing, yet its vacuum step lies 0.26 ± 0.05 V from that of the stack with no layer, for an unknown cause. So the zero of these shifts is unsure by about that much, and those from the blank were mostly more negative than the measured ones.", "threshold_shift_of_all_cells_V": {"mean": -0.45, "standard_error": 0.07, "cells": 126, "mean_from_the_stack_with_no_layer": -0.193}, "r2SCAN": {"vacuum_step_hafnia_less_silica_eV": -1.149, "slab_gap_eV": 3.913, "highest_filled_state_shares": {"O": 0.94, "Si": 0.0, "Hf": 0.01, "Tb": 0.05, "Y": 0.0}, "lowest_empty_state_shares": {"O": 0.4, "Si": 0.0, "Hf": 0.6, "Tb": 0.0, "Y": 0.0}, "threshold_shift_V": -0.202, "largest_force_left_eV_per_angstrom": 0.092, "dopants": {"Tb": {"effective_coordination_number": 4.95, "oxygen_bond_angstrom": 2.258, "share_of_its_oxygens_on_Si": 0.14, "share_of_its_oxygens_on_Hf": 0.82}, "Y": {"effective_coordination_number": 6.25, "oxygen_bond_angstrom": 2.285, "share_of_its_oxygens_on_Si": 0.0, "share_of_its_oxygens_on_Hf": 1.0}}, "Si_O_Si_bridges": 46, "oxygens_on_one_Si": 4, "O_O_bonds": 0}, "structure_from_the_learned_potentials": {"cell_angstrom": [10.5, 10.5, 29.0], "elements": "O O O O Si O O Si O Si O Si O O O O O Si Si O O Si Si Si O Si O O O Si O O O Si Si O O O Si O Si O O Si O Si O O Si O O O O O Si O O O O O O Si O Si Si O O O Si O O Si O O Hf O O O O O Hf O Hf Hf O O O Hf Hf O Hf Hf O O Hf Hf O O O O O O O O O Hf O O Hf Hf O O O O O O O Hf O O O Hf Hf Hf O Hf Hf O O O Hf O O O Hf O O O Hf O Hf O Hf O Tb O O O Tb Y O O O O Tb Tb Tb O O O Y O O Tb", "tags": "11101010110011101010101001111111010100000111000000000001100111001111000111221212221211212222211111112212122121221211212111211122221221122111212211111111111111111111", "positions_angstrom": [[2.384, 6.366, 11.771], [7.725, 8.36, 9.569], [10.131, 5.819, 11.565], [5.884, 2.443, 5.47], [0.577, 1.742, 11.452], [0.564, 1.267, 5.385], [9.751, 2.556, 11.923], [8.22, 1.629, 8.27], [8.692, 6.01, 9.402], [4.037, 6.078, 11.619], [4.979, 0.571, 7.235], [3.121, 4.092, 7.652], [6.493, 9.512, 11.659], [0.424, 9.042, 9.947], [0.827, 8.269, 12.594], [8.508, 2.124, 5.23], [9.0, 9.147, 11.766], [9.2, 8.319, 5.847], [1.412, 8.158, 9.0], [8.0, 7.351, 5.241], [5.636, 0.798, 9.924], [5.835, 0.018, 8.488], [7.666, 8.483, 11.188], [1.862, 1.843, 8.747], [3.276, 1.653, 5.601], [4.303, 7.852, 9.037], [7.17, 1.703, 11.907], [3.37, 4.837, 9.046], [8.451, 2.126, 9.751], [1.099, 5.82, 10.86], [7.921, 4.273, 11.287], [1.092, 6.621, 9.454], [7.012, 6.582, 7.518], [8.59, 5.73, 11.008], [3.934, 6.487, 6.14], [2.914, 8.566, 9.454], [9.583, 1.3, 7.467], [5.411, 6.386, 5.445], [4.66, 1.943, 6.42], [0.157, 7.94, 5.198], [6.974, 6.236, 5.917], [0.445, 0.245, 11.996], [3.111, 2.294, 9.77], [8.286, 2.68, 11.252], [1.915, 0.639, 7.655], [9.534, 1.0, 5.863], [1.792, 3.168, 7.784], [2.84, 7.321, 5.28], [8.152, 7.243, 8.478], [7.395, 0.229, 8.082], [2.162, 9.77, 5.394], [4.149, 7.168, 7.581], [7.429, 4.682, 5.598], [3.195, 5.057, 6.365], [1.643, 8.293, 5.777], [4.809, 0.888, 12.547], [4.662, 6.883, 10.32], [9.048, 9.944, 5.596], [7.467, 2.858, 7.512], [7.655, 6.902, 11.696], [4.078, 4.41, 11.423], [6.012, 0.594, 11.509], [4.41, 3.12, 7.509], [1.981, 0.748, 6.01], [3.039, 3.838, 10.309], [0.682, 1.64, 9.822], [5.399, 8.999, 8.763], [1.892, 2.311, 12.197], [7.337, 3.072, 5.904], [9.196, 7.953, 7.45], [1.437, 8.235, 7.374], [0.11, 9.235, 11.566], [3.971, 0.559, 16.669], [3.934, 0.549, 19.68], [2.297, 0.609, 23.374], [0.545, 7.008, 23.798], [5.757, 8.69, 17.984], [2.301, 9.856, 21.79], [6.213, 0.832, 18.437], [5.798, 9.863, 21.787], [9.296, 0.61, 23.372], [5.798, 7.336, 21.987], [9.523, 10.04, 19.708], [5.797, 0.613, 23.371], [2.33, 3.261, 17.929], [9.107, 3.726, 17.878], [5.797, 2.086, 21.981], [7.564, 2.315, 17.927], [7.548, 8.45, 22.27], [7.548, 4.568, 23.744], [5.797, 5.862, 23.375], [0.549, 3.196, 22.272], [4.049, 4.567, 23.747], [0.383, 3.464, 19.94], [7.58, 7.501, 17.591], [3.159, 1.572, 13.476], [2.27, 8.75, 18.011], [0.209, 6.117, 19.437], [9.338, 6.545, 17.042], [0.757, 0.647, 16.83], [0.548, 4.566, 23.744], [9.298, 7.331, 21.978], [9.088, 1.219, 18.693], [7.551, 7.01, 23.797], [7.601, 9.111, 20.065], [7.548, 3.2, 22.27], [2.298, 7.328, 21.984], [0.553, 8.676, 20.118], [4.046, 8.448, 22.274], [9.2, 4.805, 19.645], [7.548, 9.818, 23.745], [0.546, 9.815, 23.741], [7.563, 3.427, 20.112], [2.298, 2.079, 21.983], [7.724, 1.226, 16.255], [4.052, 8.586, 20.209], [4.045, 7.008, 23.802], [5.807, 4.733, 19.639], [9.299, 2.082, 21.983], [7.658, 8.868, 16.016], [4.157, 3.457, 20.14], [0.531, 7.447, 17.896], [4.047, 3.199, 22.272], [2.35, 9.944, 16.153], [2.276, 0.071, 14.274], [2.344, 9.824, 19.735], [2.297, 5.859, 23.376], [5.797, 4.614, 21.789], [4.047, 1.759, 23.798], [4.049, 9.817, 23.747], [2.237, 4.307, 15.949], [7.546, 1.76, 23.796], [9.295, 9.859, 21.787], [1.935, 6.028, 17.472], [5.635, 9.784, 19.696], [9.298, 4.608, 21.786], [0.547, 1.757, 23.802], [9.433, 8.939, 18.02], [0.397, 2.298, 18.069], [0.692, 8.51, 15.842], [9.297, 5.862, 23.37], [7.499, 6.012, 19.223], [0.548, 8.445, 22.269], [2.3, 4.608, 21.791], [1.985, 7.365, 14.122], [0.45, 3.258, 16.226], [4.646, 6.464, 13.031], [6.246, 6.534, 16.576], [9.509, 4.814, 15.675], [4.198, 2.138, 18.291], [5.912, 3.544, 17.968], [1.485, 4.265, 10.614], [3.489, 8.357, 15.529], [4.297, 5.9, 19.142], [9.511, 10.014, 16.054], [4.069, 7.077, 17.282], [5.81, 5.524, 14.704], [7.68, 4.6, 14.73], [0.908, 0.709, 19.491], [3.24, 2.962, 14.832], [2.274, 4.892, 19.518], [3.92, 5.419, 15.815], [1.066, 5.498, 14.808], [6.033, 10.267, 16.39]]}, "structure_after_r2SCAN": {"cell_angstrom": [10.5, 10.5, 29.0], "elements": "O O O O Si O O Si O Si O Si O O O O O Si Si O O Si Si Si O Si O O O Si O O O Si Si O O O Si O Si O O Si O Si O O Si O O O O O Si O O O O O O Si O Si Si O O O Si O O Si O O Hf O O O O O Hf O Hf Hf O O O Hf Hf O Hf Hf O O Hf Hf O O O O O O O O O Hf O O Hf Hf O O O O O O O Hf O O O Hf Hf Hf O Hf Hf O O O Hf O O O Hf O O O Hf O Hf O Hf O Tb O O O Tb Y O O O O Tb Tb Tb O O O Y O O Tb", "tags": "11101010110011101010101001111111010100000111000000000001100111001111000111221212221211212222211111112212122121221211212111211122221221122111212211111111111111111111", "positions_angstrom": [[2.485, 6.342, 11.6], [7.723, 8.344, 9.574], [10.166, 5.81, 11.542], [5.884, 2.443, 5.47], [0.603, 1.746, 11.45], [0.564, 1.267, 5.385], [9.806, 2.602, 11.917], [8.22, 1.629, 8.27], [8.703, 6.012, 9.398], [4.123, 6.024, 11.496], [4.979, 0.571, 7.235], [3.121, 4.092, 7.652], [6.613, 9.498, 11.673], [0.477, 9.121, 9.877], [1.043, 8.286, 12.432], [8.508, 2.124, 5.23], [9.116, 8.995, 11.738], [9.2, 8.319, 5.847], [1.44, 8.162, 8.99], [8.0, 7.351, 5.241], [5.69, 0.795, 9.923], [5.835, 0.018, 8.488], [7.735, 8.43, 11.19], [1.862, 1.843, 8.747], [3.276, 1.653, 5.601], [4.341, 7.837, 9.023], [7.266, 1.666, 11.92], [3.36, 4.831, 9.045], [8.48, 2.118, 9.748], [1.127, 5.814, 10.813], [7.93, 4.259, 11.251], [1.056, 6.636, 9.422], [7.012, 6.582, 7.518], [8.624, 5.704, 10.997], [3.934, 6.487, 6.14], [2.947, 8.514, 9.48], [9.583, 1.3, 7.467], [5.411, 6.386, 5.445], [4.66, 1.943, 6.42], [0.157, 7.94, 5.198], [6.974, 6.236, 5.917], [0.378, 0.258, 12.004], [3.13, 2.271, 9.742], [8.339, 2.68, 11.248], [1.915, 0.639, 7.655], [9.534, 1.0, 5.863], [1.792, 3.168, 7.784], [2.84, 7.321, 5.28], [8.152, 7.243, 8.478], [7.395, 0.229, 8.082], [2.162, 9.77, 5.394], [4.149, 7.168, 7.581], [7.429, 4.682, 5.598], [3.195, 5.057, 6.365], [1.643, 8.293, 5.777], [4.921, 0.817, 12.486], [4.787, 6.827, 10.226], [9.048, 9.944, 5.596], [7.467, 2.858, 7.512], [7.665, 6.852, 11.716], [4.138, 4.356, 11.367], [6.127, 0.565, 11.477], [4.41, 3.12, 7.509], [1.981, 0.748, 6.01], [3.04, 3.807, 10.299], [0.692, 1.628, 9.823], [5.409, 9.003, 8.753], [1.948, 2.304, 12.138], [7.337, 3.072, 5.904], [9.196, 7.953, 7.45], [1.437, 8.235, 7.374], [0.203, 9.234, 11.502], [4.523, 0.637, 16.2], [4.497, 0.611, 19.2], [2.881, 0.662, 22.966], [1.129, 7.061, 23.39], [6.342, 8.766, 17.57], [2.885, 9.909, 21.382], [6.769, 0.891, 17.991], [6.382, 9.916, 21.378], [9.88, 0.664, 22.964], [6.382, 7.389, 21.579], [10.096, 10.085, 19.3], [6.381, 0.666, 22.962], [2.868, 3.313, 17.58], [9.671, 3.773, 17.484], [6.381, 2.139, 21.572], [8.139, 2.356, 17.523], [8.133, 8.503, 21.862], [8.132, 4.621, 23.335], [6.381, 5.916, 22.967], [1.133, 3.249, 21.864], [4.633, 4.62, 23.339], [0.945, 3.507, 19.565], [8.17, 7.57, 17.207], [3.327, 1.601, 13.338], [2.865, 8.783, 17.661], [0.78, 6.144, 19.076], [9.901, 6.565, 16.699], [1.315, 0.644, 16.564], [1.132, 4.619, 23.335], [9.882, 7.384, 21.569], [9.628, 1.289, 18.362], [8.135, 7.063, 23.389], [8.173, 9.151, 19.652], [8.132, 3.253, 21.861], [2.882, 7.382, 21.576], [1.131, 8.712, 19.7], [4.63, 8.501, 21.866], [9.767, 4.853, 19.248], [8.132, 9.871, 23.337], [1.13, 9.868, 23.333], [8.135, 3.477, 19.716], [2.882, 2.132, 21.574], [8.337, 1.272, 15.856], [4.641, 8.661, 19.799], [4.63, 7.062, 23.394], [6.387, 4.77, 19.241], [9.883, 2.135, 21.574], [8.268, 8.906, 15.617], [4.747, 3.486, 19.728], [1.083, 7.502, 17.556], [4.631, 3.252, 21.864], [2.931, 9.952, 15.879], [2.445, 0.059, 14.048], [2.918, 9.901, 19.355], [2.881, 5.912, 22.967], [6.381, 4.667, 21.38], [4.631, 1.812, 23.39], [4.633, 9.87, 23.339], [2.752, 4.405, 15.666], [8.13, 1.813, 23.388], [9.879, 9.912, 21.379], [2.512, 6.09, 17.131], [6.21, 9.853, 19.273], [9.882, 4.662, 21.378], [1.132, 1.81, 23.393], [9.993, 8.996, 17.613], [0.949, 2.333, 17.714], [1.27, 8.474, 15.568], [9.881, 5.915, 22.961], [8.064, 6.058, 18.83], [1.132, 8.498, 21.861], [2.884, 4.661, 21.383], [2.485, 7.439, 13.831], [0.998, 3.263, 15.854], [4.688, 6.496, 12.895], [6.829, 6.62, 16.17], [10.019, 4.824, 15.296], [4.772, 2.221, 17.827], [6.502, 3.602, 17.557], [1.488, 4.248, 10.585], [4.07, 8.435, 15.173], [4.876, 5.949, 18.801], [10.14, 10.051, 15.565], [4.662, 7.133, 16.945], [6.321, 5.596, 14.337], [8.16, 4.581, 14.354], [1.46, 0.758, 19.154], [3.694, 2.987, 14.605], [2.853, 4.938, 19.148], [4.53, 5.37, 15.582], [1.59, 5.554, 14.492], [6.623, 10.324, 15.928]]}, "notes_on_the_results": {"known_limit": "Where our DFT code holds a lanthanide's 4f shell in the core, it uses pslibrary's PAW files with an added f projector. That projector was set by agreement with VASP, so a repeat in VASP isn't wholly independent. "}, "run_times": ["melt and quench of 2 cells with the learned potential PET-MAD, 64 runs (164 atoms): 2,499 to 4,549 s each on 4 vCPUs (AMD EPYC, Intel Xeon).", "r²SCAN relaxation in our DFT code, 127 runs (164 atoms): 147 to 1,082 s each on 16 vCPUs (AMD EPYC, Intel Xeon).", "HSE06 single point in our DFT code, 4 runs (164 atoms): 562 to 1,181 s each on 16 vCPUs (AMD EPYC, Intel Xeon)."]}